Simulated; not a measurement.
{"formula": "Zr2NS", "space_group": "P6_3/mmc", "property": "relaxed structure and formation energy", "method": {"name": "r²SCAN", "program": "dft", "known_error": "On compounds other than oxides and halides in our tests, it missed measured formation enthalpies by 0.06 eV per atom and volumes by 1.6% on average. Its competing phases and elements may have used any of our builds. Put on one zero, their energies agreed within 0.13 meV per atom in nine of ten, but about one magnetic run in fifty ended in another state."}, "notes": ["A learned potential took the relaxation's first steps, and DFT finished it. No distortion of lower symmetry was looked for, except any that an order of spins or orbitals brings, so the crystal may be unstable against one.", "The hull is built from a list of measured and predicted phases of these elements, in the same method. Most of those were relaxed by a learned potential and then loosely by DFT, which in a few left the potential's cell as it was.", "In our tests the cohesive energies of 22 transition metals missed by 0.4 eV per atom on average, and a compound carries its elements' errors in proportion.", "The states at the Fermi level are averaged over about 0.1 eV.", "The formation energy is relative to ω-Zr (lower in r²SCAN than its usual form), N₂ molecules and orthorhombic S₈.", "Our list of phases has no other structure of this formula, so none was compared."], "values": {"formation_energy_eV_per_atom": -1.823, "energy_above_hull_meV_per_atom": 83, "cohesive_energy_eV_per_atom": 6.6, "band_gap_eV": 0.0, "states_at_fermi_level_per_eV_per_atom": 0.38, "unenhanced_sommerfeld_coefficient_mJ_per_K2_per_mol_of_atoms": 0.89, "density_g_per_cm3": 6.33, "volume_Å3_per_atom": 14.99, "magnetic_order": "none", "dimensions_of_bonding": 3, "is_polar": false, "nearest_neighbours_Å": {"Zr–N": 2.28, "Zr–S": 2.68}, "neighbours": {"Zr": "3 N at 2.28 Å, 3 S at 2.68 Å and 10 Zr (3 at 3.04, 6 at 3.41 and 1 at 3.64 Å) [ZrN₃S₃ octahedron, angles 79 to 96°]", "N": "6 Zr at 2.28 Å", "S": "6 Zr at 2.68 Å"}, "lowest_mixture_of_other_formulas": [{"formula": "ZrN", "space_group": "P6_3/mmc", "share_of_atoms": 0.5, "formation_energy_eV_per_atom": -1.953, "structure_is_from": "our own calculations"}, {"formula": "ZrS", "space_group": "P-6m2", "share_of_atoms": 0.5, "formation_energy_eV_per_atom": -1.859, "structure_is_by_analogy": true}], "energy_above_that_mixture_meV_per_atom": 83}, "structure": {"cell": {"a": 3.407, "c": 11.931}, "sites": [["Zr", "4f", "1/3", "2/3", 0.5973], ["N", "2a", 0, 0, 0], ["S", "2c", "1/3", "2/3", 0.25]], "relaxed_in": "r²SCAN", "before_relaxation": {"source": "a calculated one from the Open Quantum Materials Database", "space_group": "P6_3/mmc", "cell": {"a": 3.405, "c": 12.019}, "sites": [["Zr", "4f", "1/3", "2/3", 0.5984], ["N", "2a", 0, 0, 0], ["S", "2c", "1/3", "2/3", 0.25]]}}, "notes_on_the_results": {"notes": ["Through its 3 N and 3 S, Zr shares a face with 1 Zr, edges with 9 Zr, and corners with 9 Zr (Zr–N/S–Zr 137 to 180°).", "The ZrN in the mixture lies 16 meV per atom below a measured form, which is in space group Fm-3m (COD 1538058).", "No lower state came from starting with parallel spins."]}, "run_times": {"relaxation_and_ground_state": ["The learned potential PET-MAD, first guess at the structure, which DFT may not use (8 atoms): 13 s on 4 vCPUs (AMD EPYC).", "r²SCAN single point, 5 runs (8 atoms): from 6 s (300 k-points, light settings) to 11 s (1,125 k-points) on 4 vCPUs (AMD EPYC), summing to 39 s.", "r²SCAN relaxation (8 atoms, 363 k-points, 6 steps): 13 s on 4 vCPUs (AMD EPYC).", "r²SCAN relaxation (8 atoms, 1,125 k-points, 6 steps): 9 s on 16 vCPUs (AMD EPYC).", "r²SCAN single point with band energies (8 atoms, 576 k-points, bands at 180 k-points): 15 s on 4 vCPUs (AMD EPYC).", "Together these used 7.7 vCPU-minutes."]}}